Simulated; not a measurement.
{"formula": "Y6BiSb3Se2", "space_group": "C2/m", "property": "Bader charges", "method": {"name": "r²SCAN+rVV10, with Bader's analysis of the density", "program": "our DFT code", "known_error": "In our tests on over 100 crystals, our DFT code's and VASP's mean charges of an element differed by 0.01 e in the median, and by about 0.3 e at most, in perchlorates, where our DFT code's match a calculation with all the electrons."}, "notes": ["Sites are numbered by element in the order of the structure's list, and are given only where an element's atoms differ by 0.05 e or more.", "A Bader charge is not an oxidation state: in a salt it's usually smaller, and in an alloy it also counts how the atoms share the space.", "Our own script averages the atoms' charges, and gives any maximum of the density on a bond between two like atoms of a non-metal or metalloid to those atoms.", "Electrons between the atoms, as in an electride, count as an atom's unless the density has a maximum there.", "The values leave out spin–orbit coupling."], "values": {"mean_charges_e": {"Y": 1.72, "Bi": -1.72, "Sb": -1.83, "Se": -1.57}, "charges_of_unlike_sites_e": {"Y1": 1.75, "Y2": 1.73, "Y3": 1.7}, "mean_basin_volumes_Å3": {"Y": 16.7, "Bi": 42.0, "Sb": 41.0, "Se": 34.5}}, "structure": {"cell": {"a": 18.656, "b": 4.291, "c": 8.577, "beta": 103.11}, "sites": [["Y", "4i", 0.1687, 0, 0.5797], ["Y", "4i", 0.1699, 0, 0.09], ["Y", "4i", 0.4963, 0, 0.7435], ["Bi", "2a", 0, 0, 0], ["Sb", "2c", 0, 0, 0.5], ["Sb", "4i", 0.3351, 0, 0.1685], ["Se", "4i", 0.331, 0, 0.6634]], "relaxed_in": "r²SCAN+rVV10", "starting_structure": "a calculated one from the Alexandria database"}, "ground_state": {"method": "r²SCAN+rVV10", "program": "our DFT code", "energy_above_hull_meV_per_atom": 13, "magnetic_order": "none"}, "run_times": {"this_property": ["Our DFT code, r²SCAN+rVV10 single point with Bader charges (12 atoms, 288 k-points): 20 s on 16 vCPUs (AMD EPYC)."]}}